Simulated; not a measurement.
{"formula": "NdCoGe3", "space_group": "I4mm", "property": "optical response and colour of a metal", "method": {"name": "r²SCAN", "program": "our DFT code", "known_error": "In our tests on 21 metals, its reflectance near 633 nm missed the measured one by 4 percentage points in the median, but by 19 to 28 in copper, TiN and AuAl₂, and in an earlier test by 38 in VN."}, "notes": ["The spectrum is that of independent particles, without local fields or spin–orbit coupling. The free electrons' damping isn't calculated, but taken as 0.1 eV. The transitions between bands are smeared by 0.1 eV, and their lifetimes, which would smooth peaks and dips, are left out.", "A reflectance is a flat surface's at normal incidence, and the colour is that of its mirror reflection in daylight. They and ε are means over polarisations. The film is free-standing and has that mean ε, and the sunlight is AM1.5G. The sphere is far smaller than the wavelength, and a value for a range is a mean over photon energy.", "The 4f electrons of Nd are held in the core, so every transition from or to them is missing.", "The lowest plasmon is taken as the first energy at which ε₁ rises through zero with an ε₂ under 2, or under 5 if that zero is sharp. The strongest peak of energy loss can lie far higher. Over 8 eV ε₁ often grazes zero, so the plasmon can be many eV wide, and another zero could have counted. Its energy hasn't been tested against measurement.", "The remaining notes are on the crystal's structure and ground state.", "Nd is calculated as trivalent, with its 4f electrons held in the core, so their moment and levels are left out. Its PAW file is pslibrary's, regenerated with an added f projector that was set by agreement with VASP."], "caution": "The crystal's structure or ground state is in some doubt; see the notes after the results.", "structure": {"cell": {"a": 4.297, "c": 9.807}, "sites": [["Nd", "2a", 0, 0, 0], ["Co", "2a", 0, 0, 0.3333], ["Ge", "2a", 0, 0, 0.5647], ["Ge", "4b", 0, 0.5, 0.2409]], "relaxed_in": "r²SCAN", "starting_structure": "a calculated one from the Materials Project"}, "values": {"unscreened_plasma_energy_of_free_electrons_eV": 3.55, "least_unscreened_plasma_energy_over_polarisations_eV": 3.46, "polarisation_of_plasmon_and_onset": "none, as they are those of the mean ε", "lowest_plasmon_eV": 16.19, "interband_onset_eV": null, "reflectance_percent": {"450 nm": 52, "550 nm": 59, "633 nm": 58, "650 nm": 58}, "permittivity_at_633_nm": {"ε1": 2.8, "ε2": 28}, "interband_ε2": {"0.5 eV": 34, "0.75 eV": 42, "1 eV": 22, "1.25 eV": 32, "1.5 eV": 40, "2 eV": 28, "3 eV": 16, "5 eV": 11}, "colour_CIELAB": {"L*": 81, "a*": -2, "b*": 5, "C*": 5}, "sunlight_absorbed_by_an_opaque_piece_percent": 42, "daylight_through_a_10_nm_film_percent": 17, "width_of_hyperbolic_range_eV": 0.0, "absorption_of_a_small_sphere_in_water_um2_per_um3": {"400 to 700 nm": 12, "700 to 1350 nm": 3.4}, "mean_interband_ε2_from_800_to_2500_nm": 34}, "ground_state": {"method": "r²SCAN", "program": "our DFT code", "energy_above_hull_meV_per_atom": 0, "magnetic_order_without_4f_moments": "none"}, "notes_on_the_results": {"notes": ["The free electrons' plasma energy is 3.55 eV (3.6 across c and 3.5 along c). The mean ε₁ first rises through zero at 0.50 eV, but with an ε₂ of 43 that is too damped to count as a plasmon. The lowest zero that is sharp, or has little loss, is the plasmon at 16.19 eV.", "Up to 8 eV, the mean ε₂ of the transitions between bands has local peaks of 45 at 0.7 eV and 40 at 1.5 eV. It is already over 1 at 0.3 eV, the lowest energy that is looked at, so no onset is given. A clear window, in which it stays under 1 just above the plasmon, is looked for only where the plasmon lies under 5 eV.", "At 633 nm, depending on the polarisation, it reflects 59% across c and 55% along c, a contrast of 4 points.", "The absorption of a small sphere of it in water has no strong, clear peak between 0.5 and 5 eV, but rises to 47 μm² per μm³ by 5 eV. The sphere's plasmon needs ε₁ near −3.5 and a small ε₂.", "From 3.54 eV to 3.97 eV, ε₁ is negative for one polarisation and positive for another, and that is the widest of several such stretches. But to count as hyperbolic it has to be larger in size than ε₂ in both, and no such range is 0.05 eV wide. Within that stretch it comes nearest at 3.58 eV, where ε is −1.2 + 19i across c and 0.92 + 16i along c.", "The remaining notes are on the crystal's structure and ground state.", "Learned potentials relaxed some other structures of this formula and put them higher, and DFT didn't calculate them, so one may still be lower."]}, "run_times": {"this_property": ["Our DFT code, r²SCAN single point with independent-particle optics (5 atoms, 600 k-points, 38 empty bands): 5.6 min on 4 vCPUs (AMD EPYC)."]}}